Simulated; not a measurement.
{"formula": "Cd2GeSiAs4", "space_group": "I-4", "property": "vacancy", "of": {"defect": "As vacancy", "charge": 0}, "method": {"name": "r²SCAN+rVV10 supercell, relaxed in a fixed cell", "program": "dft", "known_error": "In 25 pure metals the vacancy's energy was 0.3 eV from the measured one on average and up to 1.1 eV off, and five vacancies other than O's in compounds with a gap were 0.2 to 1.1 eV too low; no alloy or metallic compound was checked, and of magnetic compounds only two oxides, whose O vacancies were 0.3 and 0.9 eV too high."}, "notes": ["It is in a supercell of 64 atoms that repeats every 11.9 Å.", "In the compound the chemical potential of As is at most its element's, and wherever it is lower, the vacancy costs less by as much.", "Only the neutral defect was calculated, though in a crystal with a gap a charged one may cost less."], "caution": "The crystal's structure or ground state is in some doubt; see the notes after the results.", "structure": {"cell": {"a": 5.927, "c": 11.061}, "sites": [["Cd", "2a", 0, 0, 0], ["Cd", "2c", 0, 0.5, 0.25], ["Ge", "2b", 0, 0, 0.5], ["Si", "2d", 0, 0.5, 0.75], ["As", "8g", 0.2158, 0.2557, 0.6278]], "relaxed_in": "r²SCAN+rVV10", "starting_structure": "a calculated one from the Open Quantum Materials Database"}, "values": {"formation_energy_with_its_atom_put_in_its_element_eV": 2.39, "the_same_with_no_atom_moved_eV": 2.95, "element_as": "grey As (space group R-3m)", "change_of_net_moment_muB": null}, "ground_state": {"method": "r²SCAN+rVV10", "program": "dft", "energy_above_hull_meV_per_atom": 0, "magnetic_order": "none"}, "notes_on_the_results": {"notes": ["Relaxing moves the nearest atoms: 1 Si by 0.14 Å inwards; 1 Ge by 0.16 Å inwards; 2 Cd by between 1.22 Å inwards and 0.24 Å outwards. The distances that shorten by 0.4 Å or more, to under 3.6 Å, are 1 Cd–Ge from 4.19 to 2.95 Å, 1 Cd–Si from 4.05 to 2.88 Å and 1 Cd–Cd from 4.05 to 3.51 Å.", "It has a moment of 0.54 μB. This cell's electrons don't divide between the spins in whole numbers, as a lone defect's would, so its moment is unsure. The crystal's gap in r²SCAN+rVV10 is 0.65 eV, and the vacancy leaves 1.0 empty states about 0.2 eV above the valence band. Its filled levels lie in the valence band or near it, so any electrons that it frees lie that low, which doesn't rule out a deep donor.", "A learned potential (PET-OMat) gave DFT its first guess. It also pushed the atoms around this vacancy to look for other minima, and the lowest that it reached in that way led DFT to the same energy as another starting structure. Also relaxed: the same site from the undistorted crystal, 0.10 eV higher (its largest move is Ge's 0.47 Å).", "The remaining notes are on the crystal's structure and ground state.", "At its size, the gap in r²SCAN+rVV10 is typically 20 to 40% too narrow, by our tests, and can be under half the real one."]}, "run_times": {"this_property": ["The learned potential PET-OMat, relaxations of a supercell with a vacancy (63 atoms, 1 defect position): 54 s on 16 vCPUs (AMD EPYC).", "r²SCAN+rVV10 relaxation in a fixed cell, 7 runs (9 k-points): from 72 s (63 atoms, 5 steps) to 3.1 min (63 atoms, spin-polarised, 5 steps) on 16 vCPUs, summing to 14 min.", "r²SCAN+rVV10 single point, 10 runs (63 atoms, spin-polarised): from 84 s (9 k-points) to 5.2 min (32 k-points) on 16 vCPUs (Intel Xeon), summing to 26 min.", "r²SCAN+rVV10 single point (8 atoms, 72 k-points): 12 s on 4 vCPUs (Intel Xeon 6975P-C).", "Together these used 11 vCPU-hours.", "Its runs, timed or not, include those on the perfect crystal, but not any shared ones behind its element's energy."]}}